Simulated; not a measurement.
{"formula": "Y5AsS4", "space_group": "Immm", "property": "Bader charges", "method": {"name": "r²SCAN, with Bader's analysis of the density", "program": "our DFT code", "known_error": "In our tests on over 100 crystals, our DFT code's and VASP's mean charges of an element differed by 0.01 e in the median, and by about 0.3 e at most, in perchlorates, where our DFT code's match a calculation with all the electrons."}, "notes": ["A Bader charge is not an oxidation state: in a salt it's usually smaller, and in an alloy it also counts how the atoms share the space.", "Our own script averages the atoms' charges, and gives any maximum of the density on a bond between two like atoms of a non-metal or metalloid to those atoms.", "Electrons between the atoms, as in an electride, count as an atom's unless the density has a maximum there."], "values": {"mean_charges_e": {"Y": 1.75, "As": -1.97, "S": -1.7}, "mean_basin_volumes_Å3": {"Y": 15.4, "As": 31.6, "S": 27.5}}, "structure": {"cell": {"a": 3.97, "b": 5.586, "c": 19.679}, "sites": [["Y", "2a", 0, 0, 0], ["Y", "4i", 0, 0, 0.2004], ["Y", "4i", 0, 0, 0.3975], ["As", "2d", 0.5, 0, 0.5], ["S", "4j", 0.5, 0, 0.101], ["S", "4j", 0.5, 0, 0.2985]], "relaxed_in": "r²SCAN", "starting_structure": "a calculated one from the Alexandria database"}, "ground_state": {"method": "r²SCAN", "program": "our DFT code", "energy_above_hull_meV_per_atom": 3, "magnetic_order": "none"}, "run_times": {"this_property": ["Our DFT code, r²SCAN single point with Bader charges (10 atoms, 400 k-points): 23 s on 4 vCPUs (AMD EPYC)."]}}